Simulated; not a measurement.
{"formula": "ZnGeTeO6", "space_group": "P312", "property": "elastic stiffness", "method": {"name": "r²SCAN, from the stresses under strains of about 1% with the atoms relaxed, at 0 K", "program": "dft", "known_error": "In our tests of r²SCAN on semiconductors and insulators without moments, the bulk modulus was typically 6% from the measured one (167 crystals), and the shear modulus 4%, mostly too high (57)."}, "notes": ["The constants are the independent ones, in Voigt's notation, with x along a and y in the plane of a and b.", "The first three moduli are a polycrystal's, as Hill's means of Reuss's and Voigt's bounds, and they give the sound speeds and the Debye temperature. The hydrostatic bulk modulus is a single crystal's, in the limit of zero pressure. The minimum conductivity is Cahill's estimate of what vibrations alone would carry in the same solid fully disordered, at high temperature, and isn't the crystal's.", "An elastically stable crystal can still have unstable vibrations.", "The values leave out spin–orbit coupling.", "The remaining notes are on the crystal's structure and ground state.", "The gap in r²SCAN is typically 20 to 30% too narrow, by our tests."], "values": {"bulk_modulus_GPa": 154, "shear_modulus_GPa": 66.8, "young_modulus_GPa": 175, "poisson_ratio": 0.31, "elastically_stable": true, "elastic_constants_GPa": {"C11": 335, "C12": 156, "C13": 74.5, "C33": 192, "C44": 44.2, "C15": 12.4}, "density_g_per_cm3": 6.19, "hydrostatic_bulk_modulus_GPa": 144, "bulk_modulus_bounds_GPa": [144, 164], "shear_modulus_bounds_GPa": [60.9, 72.7], "universal_anisotropy_index": 1.1, "bulk_over_shear_modulus": 2.3, "young_moduli_along_x_y_z_GPa": [246, 246, 169], "linear_compressibilities_along_x_y_z_per_TPa": [1.41, 1.41, 4.12], "longitudinal_sound_speed_km_per_s": 6.26, "transverse_sound_speed_km_per_s": 3.28, "mean_sound_speed_km_per_s": 3.67, "debye_temperature_K": 495, "minimum_lattice_thermal_conductivity_W_per_m_K": 1.5}, "structure": {"cell": {"a": 4.981, "c": 4.516}, "sites": [["Zn", "1a", 0, 0, 0], ["Ge", "1d", "1/3", "2/3", 0.5], ["Te", "1f", "2/3", "1/3", 0.5], ["O", "6l", 0.0047, 0.3598, 0.7306]], "relaxed_in": "r²SCAN", "starting_structure": "a calculated one, made by putting other elements into a structure from the Materials Project or the Crystallography Open Database and relaxing it with the learned potential PET-OMat"}, "ground_state": {"method": "r²SCAN", "program": "dft", "energy_above_hull_meV_per_atom": 9, "magnetic_order": "none"}, "run_times": {"this_property": ["r²SCAN relaxation in a fixed cell for the elastic constants, 4 runs (9 atoms, 252 k-points, 5 steps): 35 to 39 s each on 4 vCPUs (Intel Xeon), summing to 2.4 min."]}}